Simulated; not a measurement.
{"subject": "Diffusion of one Mo adatom on Cu(100) under 1.5% of biaxial compression", "series": ["Adatoms on Cu(100) under 1.5% of biaxial compression, in which the adatom changes", "Mo adatoms on Cu(100), under strain, in which the biaxial strain changes"], "substrate": "The cell has Cu₈₀ and one adatom, in 9.92 × 9.92 Å at 90°, and is 22.6 Å high. It was cut from the fcc crystal (a = 3.561 Å in r²SCAN+rVV10), with close-packed rows along x, and its lowest 32 atoms are held. The clean slab was relaxed in each semilocal method, also from one random shake, which found nothing lower by over 0.02 eV. No other reconstruction was tried, whatever the real face does.", "method": {"r²SCAN+rVV10": "Plane-wave PAW in the DFT code, with a cutoff of 450 eV (the middle of a smooth one), 3 × 3 k-points centred on Γ, Gaussian smearing of 0.15 eV extrapolated to zero, and a dipole correction. Spin is collinear, with a free moment. Each site and saddle is converged to 0.03 eV/Å on DFT's own forces, and each saddle's DFT curvature along its path is negative or nearly zero, unless a doubt says otherwise. Forces had an SCF tolerance of 1e-6 eV an atom, which is looser than the default. Each energy had the default, and the program's search for lower electronic states.", "PBEsol": "Converged in the same way at its own lattice constant (+0.1%), with a cutoff of 420 eV. Its points began at r²SCAN+rVV10's, and it had no search of its own for other sites or paths.", "RPBE": "Converged in the same way at its own lattice constant (+3.2%), with a cutoff of 420 eV. Its points began at r²SCAN+rVV10's, and it had no search of its own for other sites or paths.", "search": "The learned potential PET-MAD-S v1.6.0 and then PET-OMat-S v1.0.0, corrected to this case's 15 r²SCAN+rVV10 points, proposed the structures. From 3 unlike places it found 1 site and traced 1 path between sites, and 2 exchanges with one surface atom, of which DFT followed the lowest if it came within about 0.6 eV of the hops. Every energy here is DFT's, but which sites a saddle joins, and the stability of each point in other directions, rest on that corrected potential. An exchange that DFT didn't follow can still end far below the adatom's lowest site.", "left_out": "The energies have no zero-point or thermal part, and no spin–orbit coupling. The cell is neutral, and the surface has no defects but those named."}, "known_errors": ["No measurement on a strained, capped, alloyed or partly covered metal was compared. Against 87 measured barriers on flat faces, mostly of metals, r²SCAN+rVV10's median error is 26% (0.08 eV), more often too high than too low, which misses our mark of 20%. Between cases that share an adatom or a substrate and differ by over 0.1 eV, it has the right order in 169 of 186 pairs, with a mean error of 47% of the mean difference. The measurements have errors too, and those of different laboratories sometimes differ severalfold. On the 67 that all three have, the median errors are 25% in r²SCAN+rVV10, 26% in PBEsol and 19% in RPBE.", "Against 26 measured adsorption energies of metal atoms, nearly all on metals, r²SCAN+rVV10's median error is 26% (0.53 eV; always guessing the measured median gives 15%), and it binds too strongly in 21. That misses our mark of 10%.", "A harder search from other starts, begun on another potential, was made for 24 random cases of this sort. It changed none of 31 barriers by over 0.03 eV, and 2 more had a value in only one of the searches. Rearranged structures are only met by chance, and it met one over 0.1 eV below the usual search's lowest in 1 of those cases. In one its lowest site was 1.6 eV (20%) higher.", "In 15 random cases on flat metals, two more layers with a finer k-mesh and more vacuum changed barriers by a mean of 0.01 eV (2% of their mean size) and at most 0.03 eV, and adsorption energies by a mean of 0.04 eV (1% or less of their mean size) and at most 0.14 eV. In 1 case the larger cell gave no barrier. In one more the two cells' lowest sites were unlike structures, 2.8 eV apart.", "In 11 random cases on flat metals, a wider cell changed barriers by a mean of 0.01 eV (3% of their mean size) and at most 0.07 eV, and adsorption energies by a mean of 0.04 eV (1% of their mean size) and at most 0.11 eV. In one more the two cells' lowest sites were unlike structures, 1.1 eV apart."], "meanings": "An adsorption energy is from the clean slab and the free atom, and is negative where the atom binds. A barrier for hopping is the highest saddle on the lowest route that was found from the adatom's lowest site to a copy of it, less that site's energy. A structure counts as rearranged, and not as a site, if an atom of the slab has left its place, or if the adatom lies over 2 Å below where it would touch the slab from above (by covalent radii).", "energies_eV": {"barrier for hopping, in the easiest direction": {"r²SCAN+rVV10": 0.398, "PBEsol": 0.541, "RPBE": 0.419}, "adsorption energy": {"r²SCAN+rVV10": -2.679, "PBEsol": -3.147, "RPBE": -2.167}}, "agreement_between_methods": ["The barrier for hopping spans 0.143 eV among these 3 methods, or 32% of their mean size.", "The adsorption energy spans 0.980 eV among these 3 methods, or 37% of their mean size.", "They agree on the sign of each energy that more than one of them gives."], "rates_per_second": {"about": "At 25, 100, 250 and 400 °C, for crossing one copy of that saddle from the site that its barrier counts from, by transition-state theory with no tunnelling or recrossing. Every method takes r²SCAN+rVV10's prefactors, which treat the adatom alone, on a held slab, as a quantum harmonic oscillator. The prefactors haven't been checked against measurements, and an error of 0.1 eV in a barrier changes a rate 49-fold at 25 °C and 5.6-fold at 400 °C.", "hopping, in the easiest direction": {"prefactor": "2.6e12, 2.6e12, 2.6e12, 2.6e12 (from vibrations of 2.5, 2.5 and 3.9 THz at the site, and 2.3 and 4.0 THz across the saddle)", "r²SCAN+rVV10": "4.8e5, 1.1e7, 3.8e8, 2.7e9", "PBEsol": "1.9e3, 1.3e5, 1.6e7, 2.3e8", "RPBE": "2.1e5, 5.7e6, 2.4e8, 1.9e9", "fastest_over_slowest": "2.6e2, 85, 24, 12"}}, "routes_in_r²SCAN+rVV10": {"barrier for hopping, in the easiest direction": "Routes of this height span the whole plane. On the corrected potential one of them has 1 move, of 2.5 Å, and advances by (0.0, -2.5) Å."}, "sites_and_saddles_in_r²SCAN+rVV10": {"lowest site": {"place": "a fourfold hollow", "nearest_neighbours_A": "2 Cu at 2.60, 2 Cu at 2.61", "height_over_the_clean_slab's_outermost_atom_A": 1.93, "most_displaced_atom_of_the_slab": "Cu, by 0.03 Å", "adatom's_Bader_charge_e": 0.37, "adatom's_Hirshfeld_moment_muB": 4.05, "cell's_moment_muB": 4.59, "change_in_the_work_function_eV": -0.55, "atoms_around_the_adatom_A": "Mo 0.00 0.00 0.00; Cu 1.25 1.24 -1.91; Cu -1.26 1.24 -1.91; Cu 1.25 -1.28 -1.90; Cu -1.26 -1.27 -1.90; Cu 0.00 -0.02 -3.71"}, "saddle of the hop": {"energy_over_the_lowest_site_eV": 0.398, "place": "a bridge", "nearest_neighbours_A": "1 Cu at 2.50, 1 Cu at 2.51", "height_over_the_clean_slab's_outermost_atom_A": 2.06, "most_displaced_atom_of_the_slab": "Cu, by 0.10 Å", "adatom's_Bader_charge_e": 0.36, "adatom's_Hirshfeld_moment_muB": 4.37, "cell's_moment_muB": 4.81, "change_in_the_work_function_eV": -0.57, "adatom's_rough_share_of_the_motion_along_the_path": 0.97, "atoms_around_the_adatom_A": "Mo 0.00 0.00 0.00; Cu 1.28 0.00 -2.15; Cu -1.29 0.00 -2.15; Cu 1.23 2.44 -2.01; Cu 1.23 -2.44 -2.01; Cu -1.24 -2.44 -2.01; Cu -1.24 2.44 -2.01; Cu 0.00 1.25 -3.87; Cu 0.00 -1.25 -3.87"}}, "clean_surface": {"work_function_eV": {"r²SCAN+rVV10": 4.64, "PBEsol": 4.67, "RPBE": 4.32}, "top_layer's_d_band_centre_from_the_Fermi_level_eV": {"r²SCAN+rVV10": {"Cu": -2.54}}}, "free_atom": {"moment_muB": {"r²SCAN+rVV10": 6.0, "PBEsol": 6.0, "RPBE": 6.0}}, "run_times": ["r²SCAN+rVV10 relaxation of a bulk metal in the DFT code (1 atoms): 8 s on 8 vCPUs (AMD EPYC).", "r²SCAN+rVV10 relaxation of a clean slab (80 atoms): 369 s on 16 vCPUs (AMD EPYC).", "search for sites and paths on the learned potential PET-MAD-S v1.6.0 (81 atoms): 277 s on 8 vCPUs (AMD EPYC).", "r²SCAN+rVV10 single points that steer the search in the DFT code, 5 runs (81 atoms): 147 to 518 s each on 16 vCPUs (AMD EPYC, Intel Xeon, Intel Xeon 6975P-C).", "search for sites and paths on the learned potential PET-OMat-S v1.0.0, corrected to the DFT points so far, 3 runs (81 atoms): 110 to 256 s each on 8 vCPUs (AMD EPYC).", "r²SCAN+rVV10 points that settle a minimum, and its search for lower states, in the DFT code (81 atoms): 755 s on 16 vCPUs (Intel Xeon).", "r²SCAN+rVV10 points that settle a saddle, and its search for lower states, in the DFT code (81 atoms): 1,086 s on 16 vCPUs (Intel Xeon).", "r²SCAN+rVV10 single point of a clean slab, with the search for lower states, in the DFT code (80 atoms): 516 s on 16 vCPUs (AMD EPYC).", "r²SCAN+rVV10 states of a free atom in the DFT code (1 atoms): 25 s on 8 vCPUs (AMD EPYC).", "r²SCAN+rVV10 single points for the adatom's vibrations in the DFT code, 2 runs (81 atoms): 508 to 1,329 s each on 16 vCPUs (AMD EPYC, AMD EPYC 9755).", "PBEsol relaxation of a bulk metal in the DFT code (1 atoms): 7 s on 8 vCPUs (AMD EPYC).", "PBEsol relaxation of a clean slab, 2 runs (80 atoms): 28 to 242 s each on 16 vCPUs (AMD EPYC).", "PBEsol single point of a clean slab, with the search for lower states, in the DFT code (80 atoms): 342 s on 16 vCPUs (AMD EPYC).", "PBEsol states of a free atom in the DFT code (1 atoms): 10 s on 8 vCPUs (AMD EPYC).", "PBEsol points that settle a minimum, and its search for lower states, in the DFT code (81 atoms): 464 s on 16 vCPUs (AMD EPYC).", "PBEsol points that settle a saddle, and its search for lower states, in the DFT code (81 atoms): 450 s on 16 vCPUs (Intel Xeon).", "RPBE relaxation of a bulk metal in the DFT code (1 atoms): 6 s on 8 vCPUs (AMD EPYC).", "RPBE relaxation of a clean slab, 2 runs (80 atoms): 22 to 337 s each on 16 vCPUs (AMD EPYC).", "RPBE single point of a clean slab, with the search for lower states, in the DFT code (80 atoms): 310 s on 16 vCPUs (AMD EPYC).", "RPBE states of a free atom in the DFT code (1 atoms): 9 s on 8 vCPUs (AMD EPYC).", "RPBE points that settle a minimum, and its search for lower states, in the DFT code (81 atoms): 811 s on 16 vCPUs (Intel Xeon).", "RPBE points that settle a saddle, and its search for lower states, in the DFT code (81 atoms): 283 s on 16 vCPUs (AMD EPYC)."]}